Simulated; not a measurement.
{"formula": "W2Ni21B6", "space_group": "Fm-3m", "property": "relaxed structure and formation energy", "method": {"name": "r²SCAN", "program": "dft", "known_error": "On alloys and other crystals with few anions or none in our tests, it missed measured formation enthalpies by 0.05 eV per atom and volumes by 1.5% on average. Its competing phases and elements may have used any of our builds. Put on one zero, their energies agreed within 0.13 meV per atom in nine of ten, but about one magnetic run in fifty ended in another state."}, "notes": ["A learned potential took the relaxation's first steps, and DFT finished it. No distortion of lower symmetry was looked for, except any that an order of spins or orbitals brings, so the crystal may be unstable against one.", "The values with spin–orbit coupling rest on a further run, with no atom moved. All the others leave it out.", "The hull is built from a list of measured and predicted phases of these elements, in the same method. Most of those were relaxed by a learned potential and then loosely by DFT, which in a few left the potential's cell as it was.", "In our tests the cohesive energies of 22 transition metals missed by 0.4 eV per atom on average, and a compound carries its elements' errors in proportion.", "The states at the Fermi level are averaged over about 0.1 eV.", "A label such as Ni1 counts that element's sites, in the structure's order.", "The formation energy is relative to bcc W, ferromagnetic fcc Ni and α-rhombohedral B.", "Our list of phases has no other structure of this formula, so none was compared."], "structure": {"cell": {"a": 10.388}, "sites": [["W", "8c", 0.25, 0.25, 0.25], ["Ni", "4a", 0, 0, 0], ["Ni", "32f", 0.3831, 0.3831, 0.3831], ["Ni", "48h", 0, 0.1706, 0.1706], ["B", "24e", 0.2673, 0, 0]], "relaxed_in": "r²SCAN", "before_relaxation": {"source": "a calculated one from the Alexandria database", "space_group": "Fm-3m", "cell": {"a": 10.497}, "sites": [["W", "8c", 0.25, 0.25, 0.25], ["Ni", "4a", 0, 0, 0], ["Ni", "32f", 0.3834, 0.3834, 0.3834], ["Ni", "48h", 0, 0.1706, 0.1706], ["B", "24e", 0.2671, 0, 0]]}}, "values": {"formation_energy_eV_per_atom": -0.22, "energy_above_hull_meV_per_atom": 0, "cohesive_energy_eV_per_atom": 5.42, "band_gap_eV": 0.0, "states_at_fermi_level_per_eV_per_atom": 0.53, "unenhanced_sommerfeld_coefficient_mJ_per_K2_per_mol_of_atoms": 1.25, "density_g_per_cm3": 9.86, "volume_Å3_per_atom": 9.66, "magnetic_order": "none", "formation_energy_with_spin_orbit_eV_per_atom": -0.218, "band_gap_with_spin_orbit_eV": 0.0, "states_at_fermi_level_with_spin_orbit_per_eV_per_atom": 0.53, "dimensions_of_bonding": 3, "is_polar": false, "nearest_neighbours_Å": {"Ni–B": 2.04, "Ni–Ni": 2.33, "W–Ni": 2.4}, "neighbours": {"W": "16 Ni (4 at 2.40 and 12 at 2.85 Å)", "Ni1": "12 Ni at 2.51 Å and 6 B at 2.78 Å", "Ni2": "3 B at 2.10 Å, 1 W at 2.40 Å and 9 Ni (3 at 2.43 and 6 at 2.58 Å)", "Ni3": "2 B at 2.04 Å (149° apart), 10 Ni (1 at 2.33, 5 at 2.51 and 4 at 2.58 Å) and 2 W at 2.85 Å", "B": "9 Ni (4 at 2.04, 4 at 2.10 and 1 at 2.78 Å)"}, "lowest_mixture_of_other_formulas": [{"formula": "Ni3B", "space_group": "Pnma", "share_of_atoms": 0.722, "formation_energy_eV_per_atom": -0.241, "structure_is_from": "the Materials Project"}, {"formula": "WNi4", "space_group": "I4/m", "share_of_atoms": 0.212, "formation_energy_eV_per_atom": -0.061, "structure_is_from": "the Materials Project"}, {"formula": "W2NiB2", "space_group": "Immm", "share_of_atoms": 0.066, "formation_energy_eV_per_atom": -0.455, "structure_is_from": "the Materials Project"}], "energy_above_that_mixture_meV_per_atom": -3}, "notes_on_the_results": {"notes": ["No lower state came from starting with parallel or opposed spins."]}, "run_times": {"relaxation_and_ground_state": ["The learned potential PET-OMat, first guess at the structure, which DFT may not use (29 atoms): 8 s on 4 vCPUs (AMD EPYC).", "r²SCAN single point, 6 runs (29 atoms): from 16 s (5×5×5 k-mesh, light settings) to 1.8 min (5×5×5 k-mesh, spin-polarised, light settings) on 4 vCPUs (Intel Xeon), summing to 4.4 min.", "r²SCAN single point, 2 runs: 15 s (29 atoms, 7×7×7 k-mesh) and 71 s (58 atoms, 64 k-points, spin-polarised, light settings) on 16 vCPUs (Intel Xeon).", "r²SCAN relaxation (29 atoms, 5×5×5 k-mesh, 5 steps): 16 s on 16 vCPUs (Intel Xeon).", "r²SCAN single point (58 atoms, 64 k-points, spin-polarised, light settings): 3.5 min on 16 vCPUs (Intel Xeon).", "r²SCAN single point with band energies (29 atoms, 6×6×6 k-mesh, bands at 47 k-points): 44 s on 16 vCPUs (Intel Xeon).", "r²SCAN single point with density of states (29 atoms, 4×4×4 k-mesh, 8×8×8 k-mesh for the density of states): 7 s on 16 vCPUs (AMD EPYC).", "r²SCAN+SOC single point with density of states (29 atoms, 4×4×4 k-mesh, 8×8×8 k-mesh for the density of states): 23 s on 16 vCPUs (AMD EPYC).", "Together these used 2.0 vCPU-hours."]}}